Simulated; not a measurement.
{"fragment": "CH3OH", "formula": "CH4O", "covered_by": "O*, 15 in the cell, or 13.5 a nm²", "face": "Mo(321)", "about": "Part of a network of reactions for the thermal atomic layer deposition of Mo on itself. The slab was cut from the crystal at rev-vdW-DF2's lattice (a = 3.149 Å), and is 8.2 Å thick, with its lowest 45% of atoms held. It has narrow (110) terraces, between close-packed steps. In rev-vdW-DF2's tests of this slab with Cl, CO and an adatom, a finer k-mesh than the energies' moved an energy of adsorption by up to 0.02 eV (0.9%), a wider cell (where the site was the same) by 0.010 eV (0.5%), and more held layers by 0.007 eV (0.4%), where the percentages are of those energies' mean size.", "method": "Plane-wave PAW DFT in our DFT code. rev-vdW-DF2 made the structures and vibrations, from starts that learned potentials proposed, and r²SCAN+rVV10, optB88-vdW and RPBE are single points on those structures. optB88-vdW is close kin to rev-vdW-DF2, so their agreement shows little. RPBE has no dispersion, so it binds large fragments too weakly, to the slab and to each other. A star marks what is adsorbed. Energies are electronic, with no zero-point energy unless they say so. PET-MAD ran with D3 dispersion. The slab is Mo66, with its lowest 30 atoms held, in a cell of 1.11 nm² by 25 Å, with a dipole correction. Its k-mesh is 2×2 shifted for structures and 3×3 for energies, which are extrapolated from a Gaussian smearing of 0.2 eV. Each energy had a search for lower electronic states. rev-vdW-DF2's also tested for a magnet, and the other methods have spin only where it found one. In a bond or a structure the slab's atoms are marked (s) and the layer's (l), and z is from the slab's highest atom under the layer alone. Atoms count as bonded within 1.22 times the sum of their covalent radii plus 0.1 Å, and hollows of different stacking aren't told apart. Wavenumbers are with the slab held still, so by the reduced mass the stretch of a bond to one of its atoms is too low, by up to about half where that atom is much the lighter. The layer is held still too, so the stretch of a heavy atom's bond to one of its light atoms can be several times too low. The layer's copies are spectators, and whatever the equation names is added to them. Every structure has that same count, which stay whole on the slab but are arranged anew, and its energy is taken against the layer alone, as its own search arranged it, which needn't be the lowest way. What is added can squeeze the spectators into the rest of a small cell, which can cost more than on a wide face at this coverage. Only a metal atom that is added, bare or in a complex, may bond to spectators, and not if one of its ligands is their like. Any other bond to one counts as another species, and so as another step. Whether such a layer would form, or last at a process's temperature, isn't tested here.", "the_layer_alone_in_rev-vdW-DF2": {"copies_by_their_bonds": {"O to 3 Mo": 7, "O to 4 Mo": 5, "O to 2 Mo": 3}}, "known_errors": ["Against 9 binding energies of H, O and small molecules on Ru, Rh and Ir, derived from measurements, the mean absolute error was 0.33 eV (29% of the mean size) in rev-vdW-DF2, 0.49 (43%) in r²SCAN+rVV10, 0.33 (29%) in optB88-vdW and 0.29 (25%) in RPBE. In rev-vdW-DF2, all of them were too strong. RPBE's error is mostly that of NH₃ and two alkanes, which it binds too weakly or not at all. In rev-vdW-DF2, 7 differences between them of over 0.2 eV (0.61 on average) were 25% off, and 100% had the right sign. So rev-vdW-DF2 missed our pass mark (0.2 eV and 25%, with differences under 50% off and 85% right in sign). Trends between faces are barely tested. No measured case had a halogen, a precursor or a large ligand, or was on Mo or a compound.", "That check is of clean faces. Among spectators only two values were checked, water's binding among O on Ru and CO's barrier to burning among O on Rh (with 0.44 of a layer, against the measured 0.5), and the mean absolute error was 0.18 eV (20% of the mean size) in rev-vdW-DF2, 0.33 (37%) in r²SCAN+rVV10, 0.18 (21%) in optB88-vdW and 0.27 (30%) in RPBE. These are too few for a pass.", "A lower arrangement may exist. A fragment that is no step's reactant has seldom had such a start.", "Of 161 random states and tops on covered faces, a search twice as long from another seed found one lower by over 0.1 eV for 29 (18%), by 1.12 eV at most, and only a higher one for 25. It found one for 1 of the 2 that had none.", "In 14 random cases with no spin in the narrower cells, VASP's r²SCAN+rVV10 gave the saddles' heights over their two ends within 0.008 eV of this program's on average (1.0% of their mean size), and 0.04 eV at worst."], "search": "The learned potential PET-MAD relaxed 68 starts, and then 32 changes to the lowest. Some were set aside, as it bonded to a spectator (1 start). Another learned potential relaxed the lowest again. DFT relaxed 3 of the proposed structures.", "reaction": "CH3OH(g) → CH3OH*", "in_rev-vdW-DF2": {"bonded": "O to 2 Mo", "bonded_on_the_clean_face": "O to 2 Mo", "bonds_to_the_slab_Å": {"O5–Mo(s)": [2.27, 2.37]}, "own_bonds_Å": {"C1–H2": 1.09, "C1–H3": 1.1, "C1–H4": 1.1, "C1–O5": 1.48, "O5–H6": 0.98}, "bader_charge_e": 0.14, "bader_charges_e": {"C1": 0.39, "H2": 0.1, "H3": 0.05, "H4": 0.08, "O5": -1.09, "H6": 0.61}, "work_function_eV": {"the_layer_alone": 6.08, "with_it": 4.99}, "wavenumbers_cm-1": "89 109 139 212 247 319 578 903 1065 1136 1297 1415 1436 1442 2981 3074 3100 3540", "to_the_nearest_spectators_Å": ["O5–O(l) 2.70", "O5–O(l) 2.83", "O5–O(l) 2.85"], "structure_Å": "C1 0.00 0.00 2.83; H2 -0.66 -0.83 2.59; H3 0.81 -0.32 3.48; H4 -0.56 0.85 3.23; O5 0.59 0.42 1.54; H6 1.23 1.15 1.67; Mo(s) -0.89 1.12 -0.17; Mo(s) 1.17 -0.84 -0.25; O(l) 2.53 0.71 -0.32; O(l) -0.25 -2.05 0.45; O(l) -1.58 2.26 1.25"}, "run_times": ["a search for a fragment's layers with the learned potential PET-MAD (92 atoms): 1,956 s on 16 vCPUs (AMD EPYC).", "anneals by molecular dynamics, and relaxations with a learned potential, and not DFT (81 atoms): 141 s on one shared H100.", "relaxations with a learned potential, and not DFT, 2 runs (81 to 87 atoms): 1 to 2 s each on one shared H100.", "rev-vdW-DF2 relaxation of a slab in our DFT code, 8 runs (81 to 87 atoms): 78 to 615 s each on 16 vCPUs (AMD EPYC, Intel Xeon).", "rev-vdW-DF2 single point on a slab in our DFT code, with a search for lower electronic states, 5 runs (81 to 87 atoms): 23 to 520 s each on 16 vCPUs (AMD EPYC).", "a search for a fragment's poses with the learned potential PET-MAD (72 atoms): 202 s on 16 vCPUs (Intel Xeon).", "a search for a fragment's poses among spectators with the learned potential PET-MAD (87 atoms): 704 s on 16 vCPUs (Intel Xeon).", "r²SCAN+rVV10 single point on a slab in our DFT code, with a search for lower electronic states, 3 runs (81 to 87 atoms): 156 to 708 s each on 16 vCPUs (AMD EPYC, Intel Xeon).", "optB88-vdW single point on a slab in our DFT code, with a search for lower electronic states, 3 runs (81 to 87 atoms): 61 to 200 s each on 16 vCPUs (AMD EPYC, Intel Xeon).", "RPBE single point on a slab in our DFT code, with a search for lower electronic states, 3 runs (81 to 87 atoms): 53 to 69 s each on 16 vCPUs (AMD EPYC, Intel Xeon).", "rev-vdW-DF2 force constants of an adsorbate by finite differences in our DFT code (87 atoms): 845 s on 16 vCPUs (AMD EPYC)."]}